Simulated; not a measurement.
{"formula": "ScCu4In", "space_group": "F-43m", "property": "plasma frequency and Fermi velocity", "method": {"name": "r²SCAN", "program": "The DFT code and BoltzTraP2 26.3.1", "known_error": "In our tests on 28 metals, its plasma frequencies missed the measured ones by 13% in the median and were mostly too high, most of all in the magnets Fe and FeSn, at 1.7 and 2.6 times the measured."}, "notes": ["BoltzTraP2 interpolated the bands from 220 irreducible k-points. The sums over the Fermi surface are at 300 K, without spin–orbit coupling. The plasma frequency is Drude's, unscreened. All electrons are taken to have one mean free path λ, which isn't calculated. Correlations that make electrons heavier are left out."], "caution": "Some of these results are doubtful; see the notes after them.", "values": {"plasma_frequency_eV": 1.37, "rms_fermi_velocity_1e5_m_per_s": 3.76, "resistivity_times_mean_free_path_1e-16_ohm_m2": 117}, "structure": {"cell": {"a": 7.014}, "sites": [["Sc", "4a", 0, 0, 0], ["Cu", "16e", 0.6251, 0.6251, 0.6251], ["In", "4c", 0.25, 0.25, 0.25]], "relaxed_in": "r²SCAN", "starting_structure": "a calculated one from the Materials Project"}, "ground_state": {"method": "r²SCAN", "program": "dft", "energy_above_hull_meV_per_atom": 0, "magnetic_order": "none"}, "notes_on_the_results": {"notes": ["In this method it has few carriers, whose number rests on a slight overlap of the bands, so these figures are only rough."]}, "run_times": {"this_property": ["r²SCAN single point with band energies, 5 runs (6 atoms, 8×8×8 k-mesh): from 6 s (bands at 45 k-points) to 18 s (bands at 320 k-points) on 4 vCPUs (AMD EPYC), summing to 64 s.", "BoltzTraP2, band interpolation and Boltzmann transport, 3 runs (6 atoms, 3 bands): from 5 s (220 irreducible k-points) to 6 s (84 irreducible k-points) on 4 vCPUs (AMD EPYC), summing to 17 s.", "Together these used 5.4 vCPU-minutes."]}}